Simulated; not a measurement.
{"formula": "La2O2Te", "space_group": "I4/mmm", "property": "point defect", "of": {"defect": "F on O's site"}, "method": {"name": "r²SCAN supercell at one k-point, searched from several starting structures in PBEsol, corrected for its size, and set against HSE06's band edges", "program": "VASP 6.6.1, with our DFT code for the band edges and the permittivity, and pydefect 0.10.1 for the correction", "known_error": "Twenty donors' levels were 0.15 eV from measured ones on average, but the seven deeper than 0.1 eV were 0.4 off and the worst 1.4; formation energies were 0.5 eV off for Schottky and Frenkel pairs, nearly all in halides, and a like calculation of neutral oxygen vacancies was 0.8 eV off."}, "notes": ["Charges from +1 to −1 were calculated, in a supercell of 60 atoms whose images lie 11.7 Å apart. There, at one mean-value k-point, away from Γ, VASP relaxed seven defect structures with PBEsol, and then, with r²SCAN, the best at each charge that the defect held. A relaxation stops, often at its first step in the second functional, once it is predicted to gain under 4 meV more in the first or 8 meV in the second, and that gain is counted. One that runs out of steps may have up to 50 meV left. The size correction (after Kumagai and Oba) uses a static permittivity of 16 to 24 by axis.", "The remaining notes are on the crystal's structure and ground state.", "The gap in r²SCAN is typically 20 to 30% too narrow, by our tests.", "With spin–orbit coupling a gap in r²SCAN is usually too narrow, so it needn't be nearer the real one than the gap without."], "caution": "Some of these results are doubtful; see the notes after them.", "values": {"host_band_gap_eV": 2.78, "stable_charges": [1, 0], "further_charges_may_be_stable": true, "transition_levels": [{"charges": "+1/0", "above_valence_band_eV": null, "below_conduction_band_eV": null}], "formation_energy_with_fermi_level_at_valence_band_top_eV": {"+1": -2.1, "0": null}, "formation_energy_with_fermi_level_in_mid_gap_eV": -0.71, "growth_for_these_energies": {"favours_the_defect": "most", "chemical_potentials_from_elements_at_0_K_eV": {"F": -6.05, "O": -6.42}, "in_equilibrium_with": ["solid LaTe from the Materials Project", "solid LaOF from the Materials Project"]}, "unpaired_electrons": {"+1": 0, "0": 1}}, "structure": {"cell": {"a": 4.131, "c": 13.159}, "sites": [["La", "4e", 0, 0, 0.3409], ["O", "4d", 0, 0.5, 0.25], ["Te", "2a", 0, 0, 0]], "relaxed_in": "r²SCAN", "starting_structure": "a measured one from the Crystallography Open Database"}, "ground_state": {"method": "r²SCAN", "program": "our DFT code", "energy_above_hull_meV_per_atom": 0, "magnetic_order": "none"}, "notes_on_the_results": {"notes": ["Aligned by the mean electrostatic potential, HSE06's valence-band top lies 0.24 eV below r²SCAN's, and its conduction-band bottom 0.06 eV above r²SCAN's, whose gap is 2.47 eV with the supercell's settings. These values leave out spin–orbit coupling, which narrows the ground state's gap by 0.19 eV. Unless it is said below, a deep level stays put while those edges move, so its depth changes by that edge's shift.", "It isn't known whether the defect can turn negative.", "At a charge of +1, it has 4 La at 2.51 Å and 4 O at 2.88 Å, where O had 4 La at 2.39 Å and 4 O at 2.92 Å. At a charge of 0 the defect has the localised electron. It is shared by two La, which close from 4.14 to 3.91 Å and hold 46% and 31% of its orbital.", "The following capture's numbers are only for information, and aren't settled, since the energy of one of its two charges isn't. At a charge of 0 the defect can capture a hole from the valence-band top, which frees 2.39 eV. The atoms then move, by 2.4 amu^½ Å in mass-weighted distance, and give 0.41 eV to phonons, so the emission peaks at 1.99 eV. Of that relaxation, 0.18 eV is the correction for the cell's size, mostly for the ions' polarisation beyond it. The motion and its forces are only those within the cell. By the forces that set off that motion, the phonons' mean energy is 40 meV, and so the Huang–Rhys factor is 10. That makes the band 0.30 eV wide at half its height in the cold, and 0.37 eV at 300 K. The two states' parabolas cross 2.4 eV up, which is the classical barrier to capture without light. Any error in HSE06's gap passes into these energies.", "Much of the conduction-band bottom lies on La, whose 4f levels r²SCAN misplaces, so the defect's levels are less sure than usual. At a charge of −1 the extra electrons spread widely from each of the search's usual starting structures that settled in PBEsol, whose conduction band lies too low. A DX centre isn't ruled out.", "At a charge of 0 the electron settles on La, whose empty 4f levels r²SCAN puts too low, so that charge's energy and levels aren't settled.", "These numbers aren't settled, and are only for information. With the Fermi level at the valence-band top, the formation energy came out at 0.29 eV at a charge of 0. A localised carrier's energy is from an orbital of the distorted cell without it, and moves with its band edge from r²SCAN to HSE06. Counted from the valence-band top, the runs put the level (+1/0) at 2.39 eV.", "F₂ and O₂ are taken as no richer than at 1000 K and 1 bar, and all else is at 0 K. With the Fermi level less than 2.10 eV above the valence-band top its energy is below zero, so it would form until it had pushed the Fermi level back.", "Only the nearest neighbours are listed, so longer bonds may be left out. HSE06 often makes so wide a gap too narrow, by a few tenths of an eV or, in the widest, by over 2 eV, so levels may lie further from one edge or both than is given, and one just inside the true gap may be missed. The edges' error also passes into the formation energies of charged states, and of those with a shallow or localised carrier."]}, "run_times": {"this_property": ["Our DFT code, r²SCAN single point (5 atoms, 100 k-points): 5 s on 4 vCPUs (AMD EPYC).", "Our DFT code, HSE06 single point with band energies (5 atoms, 147 k-points, bands at 4 k-points): 54 s on 16 vCPUs (AMD EPYC).", "Our DFT code, r²SCAN single point with band energies (5 atoms, 147 k-points, bands at 4 k-points): 6 s on 4 vCPUs (AMD EPYC).", "Our DFT code, r²SCAN DFPT Γ-point phonons, permittivity and Born charges with their ground state (5 atoms, 147 k-points, further k-points of its own for the field's response): 46 s on 4 vCPUs (AMD EPYC).", "pydefect, finite-size charge corrections, 9 runs: 2 to 3 s each on 4 vCPUs, summing to 23 s.", "Its runs, timed or not, include those on the perfect crystal, and any on an element, but not those behind its hull of competing phases."]}}